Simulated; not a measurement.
{"film": "amorphous In–Ga–Zn oxide (In:Ga:Zn = 3:2:1)", "defect": "one added H", "series": "Added H atoms in amorphous In–Ga–Zn oxide (In:Ga:Zn = 3:2:1), from site to site", "method": "Plane-wave PAW DFT in our DFT code, at the one k-point (¼, ¼, ¼) and at the film's own fixed lattice. r²SCAN found the structures, with the middle of a smooth cutoff at 330 eV in the searches and then at 540 eV. HSE06, DD-PBE0 and HISS are single points at those structures, at 510 eV. DD-PBE0 has 1/ε∞ = 0.267 of exact exchange, by the film's calculated ε∞, and HISS is a double range-separated hybrid. An even number of electrons was relaxed without spin, and then tested for a lower magnetic state in r²SCAN, but in the hybrids only at saddles with a narrow gap. \"HSE06, relaxed\" is no single point, but has each structure converged again in HSE06. At each charge DFT relaxed starting structures about the site, and for a full shell that stayed there a learned potential proposed more. The lowest form at the site was taken, which needn't be the lowest in the cell. Where hops were searched, it then settled, step by step, into any lower minimum that it reaches with its electrons kept, either over less than 0.2 eV or, if that minimum is no hop away, by a way no higher than its lowest hop. Values are for the settled form unless they say otherwise. H was searched throughout one sphere, of radius 3.5 Å about an O, so its forms lie at different places. At +1 it's a hydroxyl. At −1 it was searched as H⁻ on metal, and separately as a hydroxyl beside two electrons that metals trap within 4.2 Å of the H, and a level takes the lower of those in each method unless it says otherwise. That second search mostly began by drawing two metals together as the O between them made way. It had no learned potential, hops or settling, so how fast its form arises is unknown, and charge 0 wasn't started from it. A hop moves an O or H by over 1.5 Å to another site, or changes what an H is bonded to. It keeps any trapped electrons at every minimum and saddle on its way, and in r²SCAN has a barrier back of at least 0.15 eV. Its barrier is r²SCAN's highest saddle over the start, with no zero-point energy or correction for images. Where it has several, those within 0.1 eV of that one were tested too, and some lower ones, as where its prefactor is large. Its rate adds the waiting time over any of them that lengthens the wait by a quarter or more in some method. An untested one may still be the slowest. A rate is along that one way, and counts no time in any minimum but the start. A hop's end may fall further. A single hop may be undone, so these aren't the activation energies of diffusion. Climbing-image nudged elastic bands (NEBs) ran towards the likeliest neighbouring minima. A saddle was sought at each hump, and any that converged was relaxed down both sides, until saddles, or NEBs with no hump, joined the two ends, or a few rounds had run. The lowest hops found are given, with each sort of end in turn. Rates are from harmonic transition-state theory with quantum modes and no thermal expansion, times Skodje and Truhlar's tunnelling factor for a parabolic barrier. A prefactor is one saddle's rate divided by exp(−barrier/kT), so it includes the zero-point energy, which the barrier leaves out. Every method's rate has r²SCAN's prefactor, in which any other mode within 15 cm⁻¹ of zero counts as 15. The modes are the whole cell's, at the lower cutoff. Structures and charges are r²SCAN's. In, Ga and Zn count as bonded to O within 2.65, 2.35 and 2.5 Å, and to H within 2.45, 2.2 and 2.25. A bond to O is broken or made if it passes that by 0.15 Å on both sides. Coordinates are in Å from the O, the vacant site, the H or the middle of two H.", "film's_making": "The film is modelled by 8 cubic, periodic and stoichiometric cells of 174 atoms, with no surface and no hydrogen of their own. A learned potential cooled each from a melt, at 10 K/ps from 1,900 to 700 K, at no pressure. r²SCAN relaxed the cells to zero pressure, though a cube keeps a shear stress of about 1 GPa, and aged them: it put a vacancy (neutral, and +2) or a proton at each O, or a hydride beside each metal atom, relaxed, undid that and relaxed again, and kept any form that was over 0.04 eV lower with no O–O or metal–metal bond. A wider search can still find lower ones. A sputtered or ALD film isn't made so, and its structure may differ.", "known_errors": "At 34 sites r²SCAN's search was repeated with twice the effort and another seed. Of their 50 lowest barriers, 37 stayed within 0.05 eV. The rest moved by a median of 24%, and three several-fold, mostly as the defect began in another form. At the full cutoff and with opposite finite differences, 12 hops' r²SCAN prefactors moved by 0.08 of a decade (root mean square; 20%), but the harmonic approximation itself wasn't tested. Converged again in cells eight times as large, in r²SCAN at the lower cutoff, 61 barriers moved by 0.10 eV (root mean square; 12% of their mean), and most where the defect rearranges the film widely. Nine more had saddles whose filled level lay over r²SCAN's conduction edge or within 0.3 eV of it, and at least four of those ionised. Even with their electrons kept at the defect, the nine fell by 25% on average (17% in HSE06 at those structures), and two by over 75%. At the same structures, 31 r²SCAN barriers differed in VASP by 0.05 eV (root mean square; 6%). Against the RPA at the same structures, 36 barriers of defects with H were on average 12% lower in r²SCAN, and 7 to 8% in HSE06 and DD-PBE0, while HISS's scattered by 12%. For 24 of bare vacancies, the root mean square difference was 5% in HSE06 and DD-PBE0, 10% in r²SCAN and 14% in HISS. ", "lab_check": "We found no measurement of single hops in a film, or of H⁻'s, so only H⁺'s long-range diffusion was tested. For H⁺ in crystalline In₂O₃, HSE06's diffusivity at 450 °C was 6 times the measured one, within our bar of 30 times, but its activation energy was 44% (0.21 eV) too high, which misses our bar of 25%. In amorphous InGaZnO₄, HSE06's diffusivity (a geometric mean of eight cells) was off from four measured ones by a factor of 12 (from the logarithms' root mean square), within the bar of 30, being about 12 times too low at 100 °C and 19 times too high at 400. Its activation energy was 54% (0.44 eV) over the slope through those four, which misses the bar of 25%, and the other methods' were 46 to 68% over. The search was widened after the first comparison, in which HSE06 had a factor of 14 and 61%. The four are from one study, by way of a later paper's figure, of films rich in H whose ratio we took to be 1:1:1, and don't lie on one line: deuterium's slope up to 200 °C is 0.89 eV, and H's from 300 °C is 1.29. In crystalline ZnO, where we set no bar as measured slopes disagree, HSE06's diffusivity at 300 °C was about 85 times two measured ones, which traps may lower. Models of films' anneals and transistors' drift that were built on like calculations have missed their tests against measurements.", "cell": {"atoms": "In36 Ga24 Zn12 O102", "side_Å": 13.09, "film's_density_g/cm³": 6.15}, "site": "cell 6, site 85, an O that was chosen at random, apart from its cell's others", "charges": [{"charge": "+1", "start": {"hydrogen_is": "a hydroxyl", "hydrogen": [{"nearest_O_Å": 0.978, "next_O_Å": 1.79, "between_those_O_Å": 2.66, "nearest_O's_metals": "Zn at 2.14 Å (5 O), In at 2.18 Å (5 O), In at 2.36 Å (6 O), In at 2.50 Å (6 O)", "Bader_charge_e": 0.59}]}, "search": "18 relaxations at neighbouring places, 36 NEBs and 55 saddles", "hops": [{"hop": "the proton moves to another O", "saddles_on_the_way": 1, "H_moves_Å": [1.83], "film's_change": {"furthest_move": "In by 0.32 Å"}, "saddle": {"its_unstable_mode_moves_most": "H", "hydrogen": [{"nearest_O_Å": 1.174, "next_O_Å": 1.29, "between_those_O_Å": 2.42, "nearest_O's_metals": "Ga at 1.92 Å (4 O), Zn at 1.95 Å (4 O), In at 2.39 Å (6 O)", "Bader_charge_e": 0.6}], "atoms_within_3.5_Å_of_the_moving_H_xyz": "H 0.00 0.00 0.00; O -0.27 -0.74 -0.87; O 0.58 0.99 0.60; In 1.88 0.26 -1.12; Zn -1.93 0.17 -1.30; In 1.31 -0.29 2.14; O 2.22 -1.15 0.46; O -0.79 -0.80 2.30; O -2.12 1.49 0.26; In -0.50 2.62 -0.43; Ga 0.24 -2.58 -1.09; O 1.10 2.24 -1.70; In -2.28 0.64 2.15; Ga -1.14 -2.54 1.76; O -1.45 1.72 -2.48; O -0.13 -3.41 0.48", "imaginary_wavenumber_cm⁻¹": 916}, "end": {"hydrogen_is": "a hydroxyl", "hydrogen": [{"nearest_O_Å": 0.983, "next_O_Å": 1.94, "between_those_O_Å": 2.9, "nearest_O's_metals": "Ga at 1.98 Å (4 O), Zn at 2.01 Å (4 O), In at 2.40 Å (6 O)", "Bader_charge_e": 0.6}]}, "end_over_the_start_eV": {"r²SCAN": 0.11, "HSE06": 0.09, "DD-PBE0": 0.09, "HISS": 0.08, "HSE06, relaxed": 0.07}, "barrier_eV": {"r²SCAN": 0.5, "HSE06": 0.51, "DD-PBE0": 0.52, "HISS": 0.55, "HSE06, relaxed": 0.51}, "barrier's_range_across_methods": {"eV": 0.04, "percent_of_their_mean": 8}, "zero-point_change_eV": -0.1, "rates": {"100 °C": {"prefactor_THz": 100.0, "log10_of_the_rate_per_second": {"r²SCAN": 7.2, "HSE06": 7.2, "DD-PBE0": 7.0, "HISS": 6.6, "HSE06, relaxed": 7.1}, "range_in_decades": 0.6, "H's_rate_over_D's": 4.4}, "250 °C": {"prefactor_THz": 32.0, "log10_of_the_rate_per_second": {"r²SCAN": 8.7, "HSE06": 8.6, "DD-PBE0": 8.5, "HISS": 8.3, "HSE06, relaxed": 8.6}, "range_in_decades": 0.4, "H's_rate_over_D's": 2.8}, "400 °C": {"prefactor_THz": 18.0, "log10_of_the_rate_per_second": {"r²SCAN": 9.5, "HSE06": 9.5, "DD-PBE0": 9.4, "HISS": 9.2, "HSE06, relaxed": 9.4}, "range_in_decades": 0.3, "H's_rate_over_D's": 2.3}}}, {"hop": "the proton moves to another O", "saddles_on_the_way": 1, "H_moves_Å": [1.67], "film's_change": {"furthest_move": "O by 0.60 Å", "move_over_0.5_Å": "1 O", "bonds_made": "1 Ga–O"}, "saddle": {"its_unstable_mode_moves_most": "H", "hydrogen": [{"nearest_O_Å": 1.118, "next_O_Å": 1.39, "between_those_O_Å": 2.45, "nearest_O's_metals": "Ga at 1.90 Å (4 O), In at 2.13 Å (5 O), In at 2.54 Å (5 O)", "Bader_charge_e": 0.62}], "atoms_within_3.5_Å_of_the_moving_H_xyz": "H 0.00 0.00 0.00; O -0.50 -0.72 0.69; O 0.89 1.00 -0.34; In 1.97 -0.28 1.01; In -2.14 0.61 0.99; O -1.86 1.37 -0.93; O 0.04 -0.96 -2.34; Ga -0.83 -2.57 0.39; Zn -1.60 -0.01 -2.43; O 2.54 -1.23 -0.71; In 1.93 0.12 -2.25; In -0.26 2.52 -1.55; Zn 1.98 2.77 0.59", "imaginary_wavenumber_cm⁻¹": 547}, "end": {"hydrogen_is": "a hydroxyl", "hydrogen": [{"nearest_O_Å": 1.023, "next_O_Å": 1.65, "between_those_O_Å": 2.66, "nearest_O's_metals": "Ga at 1.92 Å (4 O), In at 2.19 Å (5 O), In at 2.46 Å (5 O)", "Bader_charge_e": 0.63}]}, "end_over_the_start_eV": {"r²SCAN": 0.46, "HSE06": 0.48, "DD-PBE0": 0.49, "HISS": 0.57, "HSE06, relaxed": 0.45}, "barrier_eV": {"r²SCAN": 0.7, "HSE06": 0.72, "DD-PBE0": 0.74, "HISS": 0.84, "HSE06, relaxed": 0.71}, "barrier's_range_across_methods": {"eV": 0.14, "percent_of_their_mean": 19}, "zero-point_change_eV": -0.1, "rates": {"100 °C": {"prefactor_THz": 73.0, "log10_of_the_rate_per_second": {"r²SCAN": 4.4, "HSE06": 4.1, "DD-PBE0": 3.9, "HISS": 2.5, "HSE06, relaxed": 4.2}, "range_in_decades": 1.9, "H's_rate_over_D's": 3.0}, "250 °C": {"prefactor_THz": 28.0, "log10_of_the_rate_per_second": {"r²SCAN": 6.7, "HSE06": 6.5, "DD-PBE0": 6.3, "HISS": 5.3, "HSE06, relaxed": 6.6}, "range_in_decades": 1.4, "H's_rate_over_D's": 2.3}, "400 °C": {"prefactor_THz": 17.0, "log10_of_the_rate_per_second": {"r²SCAN": 8.0, "HSE06": 7.8, "DD-PBE0": 7.7, "HISS": 6.9, "HSE06, relaxed": 7.9}, "range_in_decades": 1.1, "H's_rate_over_D's": 1.9}}}, {"hop": "the proton moves to another O", "saddles_on_the_way": 2, "H_moves_Å": [3.5], "film's_change": {"furthest_move": "O by 0.62 Å", "move_over_0.5_Å": "1 O", "bonds_made": "1 Ga–O"}, "saddle": {"its_unstable_mode_moves_most": "H", "hydrogen": [{"nearest_O_Å": 1.191, "next_O_Å": 1.25, "between_those_O_Å": 2.35, "nearest_O's_metals": "Ga at 1.92 Å (5 O), Zn at 1.94 Å (5 O), In at 2.44 Å (5 O)", "Bader_charge_e": 0.59}], "atoms_within_3.5_Å_of_the_moving_H_xyz": "H 0.00 0.00 0.00; O 0.62 0.10 1.01; O -1.11 -0.16 -0.56; Zn -0.21 1.81 0.64; In -0.89 -1.81 0.77; O 0.13 -2.57 -0.84; In -0.38 -1.21 -2.44; O 0.76 2.53 -1.03; Ga 2.45 0.43 1.51; O 1.44 -0.10 -2.56; O 3.04 -0.78 0.17; O -1.78 2.66 -0.28; In -2.49 1.22 -1.63; O -1.06 0.82 -3.03; Ga 2.97 -0.27 -1.62", "imaginary_wavenumber_cm⁻¹": 1067}, "end": {"hydrogen_is": "a hydroxyl", "hydrogen": [{"nearest_O_Å": 0.973, "next_O_Å": 2.01, "between_those_O_Å": 2.56, "nearest_O's_metals": "Ga at 1.99 Å (5 O), Zn at 2.02 Å (5 O), In at 2.43 Å (5 O)", "Bader_charge_e": 0.58}]}, "end_over_the_start_eV": {"r²SCAN": 0.01, "HSE06": 0.04, "DD-PBE0": 0.05, "HISS": 0.13, "HSE06, relaxed": 0.04}, "barrier_eV": {"r²SCAN": 0.84, "HSE06": 0.87, "DD-PBE0": 0.89, "HISS": 0.98, "HSE06, relaxed": 0.87}, "barrier's_range_across_methods": {"eV": 0.14, "percent_of_their_mean": 16}, "zero-point_change_eV": -0.1, "rates": {"100 °C": {"prefactor_THz": 160.0, "log10_of_the_rate_per_second": {"r²SCAN": 2.9, "HSE06": 2.4, "DD-PBE0": 2.2, "HISS": 1.0, "HSE06, relaxed": 2.5}, "range_in_decades": 1.9, "H's_rate_over_D's": 5.2}, "250 °C": {"prefactor_THz": 46.0, "log10_of_the_rate_per_second": {"r²SCAN": 5.6, "HSE06": 5.2, "DD-PBE0": 5.1, "HISS": 4.2, "HSE06, relaxed": 5.3}, "range_in_decades": 1.4, "H's_rate_over_D's": 3.1}, "400 °C": {"prefactor_THz": 25.0, "log10_of_the_rate_per_second": {"r²SCAN": 7.1, "HSE06": 6.8, "DD-PBE0": 6.7, "HISS": 6.1, "HSE06, relaxed": 6.9}, "range_in_decades": 1.1, "H's_rate_over_D's": 2.4}}}]}, {"charge": "−1", "start": {"hydrogen_is": "H on metal", "hydrogen": [{"nearest_O_Å": 2.673, "its_metals": "Zn at 1.71 Å (3 O), In at 1.86 Å (4 O)", "Bader_charge_e": -0.44}]}, "search": "22 relaxations at neighbouring places, 18 NEBs and 26 saddles", "ionising": "It can give electrons to the conduction band, as it becomes a hydroxyl. In r²SCAN the lowest such way found has its top 0.86 eV over the start. That is only an upper bound, and has no rate, since the band lies well over its true edge at this k-point.", "hops": [{"hop": "H moves among the metals", "saddles_on_the_way": 1, "H_moves_Å": [3.16], "film's_change": {"furthest_move": "O by 1.80 Å", "move_over_0.5_Å": "3 O, 1 Zn and 1 Ga", "bonds_broken": "1 In–O, 1 Ga–O and 1 Zn–O", "bonds_made": "1 In–O and 2 Zn–O"}, "saddle": {"its_unstable_mode_moves_most": "H", "hydrogen": [{"nearest_O_Å": 2.269, "its_metals": "In at 1.70 Å (4 O)", "Bader_charge_e": -0.32}], "atoms_within_3.5_Å_of_the_moving_H_xyz": "H 0.00 0.00 0.00; In 0.37 0.43 -1.61; O 1.18 -1.31 1.43; O 0.32 1.76 1.81; In -0.76 -2.01 1.42; O -1.78 -0.17 -2.04; In 2.13 0.60 1.80; O 1.80 2.03 -0.93; O -0.78 -2.71 -0.57; Zn 2.27 -2.20 -0.02; Ga -1.12 1.11 2.77; Ga -1.91 -1.98 -1.83; O -2.53 1.50 1.59; O -2.81 -1.70 0.88; O -1.50 -0.73 3.03; O 1.34 -0.54 -3.16", "imaginary_wavenumber_cm⁻¹": 68}, "end": {"hydrogen_is": "H on metal", "hydrogen": [{"nearest_O_Å": 2.579, "its_metals": "In at 1.86 Å (4 O), In at 1.99 Å (5 O)", "Bader_charge_e": -0.44}]}, "end_over_the_start_eV": {"r²SCAN": -0.27, "HSE06": -0.26, "DD-PBE0": -0.26, "HISS": -0.31, "HSE06, relaxed": -0.28}, "barrier_eV": {"r²SCAN": 0.72, "HSE06": 0.71, "DD-PBE0": 0.7, "HISS": 0.66, "HSE06, relaxed": 0.72}, "barrier's_range_across_methods": {"eV": 0.06, "percent_of_their_mean": 9}, "zero-point_change_eV": 0.0, "rates": {"100 °C": {"prefactor_THz": 6.0, "log10_of_the_rate_per_second": {"r²SCAN": 3.1, "HSE06": 3.2, "DD-PBE0": 3.3, "HISS": 3.9, "HSE06, relaxed": 3.1}, "range_in_decades": 0.8, "H's_rate_over_D's": 1.0}, "250 °C": {"prefactor_THz": 6.9, "log10_of_the_rate_per_second": {"r²SCAN": 5.9, "HSE06": 6.0, "DD-PBE0": 6.1, "HISS": 6.5, "HSE06, relaxed": 5.9}, "range_in_decades": 0.6, "H's_rate_over_D's": 1.0}, "400 °C": {"prefactor_THz": 7.4, "log10_of_the_rate_per_second": {"r²SCAN": 7.5, "HSE06": 7.5, "DD-PBE0": 7.6, "HISS": 8.0, "HSE06, relaxed": 7.5}, "range_in_decades": 0.5, "H's_rate_over_D's": 1.0}}}, {"hop": "from H on metal to a hydroxyl", "saddles_on_the_way": 1, "H_moves_Å": [1.77], "film's_change": {"furthest_move": "O by 0.33 Å"}, "saddle": {"its_unstable_mode_moves_most": "H", "hydrogen": [{"nearest_O_Å": 1.434, "next_O_Å": 2.64, "between_those_O_Å": 2.83, "nearest_O's_metals": "Ga at 1.95 Å (5 O), In at 2.11 Å (5 O), In at 2.24 Å (6 O)", "its_metals": "Zn at 1.84 Å (3 O), In at 2.04 Å (4 O)", "Bader_charge_e": -0.05}], "atoms_within_3.5_Å_of_the_moving_H_xyz": "H 0.00 0.00 0.00; O -1.02 -0.99 0.20; Zn 1.76 -0.47 0.28; In 0.08 1.78 -0.98; O -2.06 1.42 -0.84; O 1.46 -1.79 -1.28; In -1.45 -0.50 2.20; Ga -2.52 -0.37 -0.87; O -0.30 1.15 2.59; In -0.47 -2.71 -1.13; O -1.53 -1.23 -2.28; O 0.78 0.96 -2.78; O 1.74 -1.88 1.71", "imaginary_wavenumber_cm⁻¹": 1207}, "end": {"hydrogen_is": "a hydroxyl", "hydrogen": [{"nearest_O_Å": 0.987, "next_O_Å": 2.57, "between_those_O_Å": 3.0, "nearest_O's_metals": "Ga at 2.04 Å (5 O), In at 2.16 Å (5 O), In at 2.33 Å (6 O)", "Bader_charge_e": 0.49}], "trapped_electrons": {"of_the_highest_filled_level": "In with 4 O has 19% (and gains 0.69 e), Zn with 4 O has 13% (and gains 0.31 e)", "closest_of_those_metals": "In–Zn at 2.98 Å, against 3.38 in the perfect film"}}, "end_over_the_start_eV": {"r²SCAN": 0.29, "HSE06": 0.3, "DD-PBE0": 0.35, "HISS": 0.66, "HSE06, relaxed": 0.3}, "barrier_eV": {"r²SCAN": 0.94, "HSE06": 1.02, "DD-PBE0": 1.06, "HISS": 1.31, "HSE06, relaxed": 1.02}, "barrier's_range_across_methods": {"eV": 0.37, "percent_of_their_mean": 35}, "zero-point_change_eV": -0.09, "rates": {"100 °C": {"prefactor_THz": 550.0, "log10_of_the_rate_per_second": {"r²SCAN": 2.1, "HSE06": 1.0, "DD-PBE0": 0.5, "HISS": -2.9, "HSE06, relaxed": 1.0}, "range_in_decades": 5.0, "H's_rate_over_D's": 3.3}, "250 °C": {"prefactor_THz": 190.0, "log10_of_the_rate_per_second": {"r²SCAN": 5.3, "HSE06": 4.5, "DD-PBE0": 4.1, "HISS": 1.7, "HSE06, relaxed": 4.5}, "range_in_decades": 3.6, "H's_rate_over_D's": 2.1}, "400 °C": {"prefactor_THz": 120.0, "log10_of_the_rate_per_second": {"r²SCAN": 7.1, "HSE06": 6.5, "DD-PBE0": 6.2, "HISS": 4.3, "HSE06, relaxed": 6.5}, "range_in_decades": 2.8, "H's_rate_over_D's": 1.8}}, "notes": ["At the end, in r²SCAN, the highest filled level lies over the conduction edge or within 0.3 eV of it, so in a larger cell the band may take its electrons."]}]}], "note_on_the_runs": "A run of rough relaxations has up to four, with the time of all and the steps of the longest.", "run_times": ["rough r²SCAN relaxations of a search, in our DFT code, 11 runs (175 atoms): 159 to 556 s each on 8 vCPUs (AMD EPYC, Intel Xeon).", "rough r²SCAN bands, with their saddles and descents, in our DFT code, 54 runs (175 atoms): 89 to 2,805 s each on 8 vCPUs (AMD EPYC).", "r²SCAN saddle search and single point, in our DFT code, 6 runs (175 atoms): 220 to 1,119 s each on 8 vCPUs (AMD EPYC, Intel Xeon).", "single points in HSE06, DD-PBE0, HISS, with the search for lower states, in our DFT code, 9 runs (175 atoms): 748 to 2,096 s each on 16 vCPUs (AMD EPYC, Intel Xeon).", "HSE06 saddle search and single point, in our DFT code, 2 runs (175 atoms): 909 to 2,594 s each on 16 vCPUs (AMD EPYC, Intel Xeon).", "r²SCAN relaxation and single point, in our DFT code, 5 runs (175 atoms): 167 to 256 s each on 8 vCPUs (AMD EPYC).", "HSE06 relaxation and single point, in our DFT code, 4 runs (175 atoms): 420 to 611 s each on 16 vCPUs (AMD EPYC, Intel Xeon).", "the whole cell's rough r²SCAN force constants, by finite differences, in our DFT code, 6 runs (175 atoms): 13,562 to 29,748 s each on 4 vCPUs (AMD EPYC, Intel Xeon).", "HSE06 saddle search and single point, in our DFT code, 3 runs (175 atoms): 33 s each on one H100.", "single points in HSE06, DD-PBE0, HISS, with the search for lower states, in our DFT code (175 atoms): 44 s on one H100.", "HSE06 relaxation and single point, in our DFT code (175 atoms): 24 s on one H100.", "the whole cell's rough r²SCAN force constants, by finite differences, in our DFT code (175 atoms): 215 s on one H100."]}